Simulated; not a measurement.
{"formula": "Na3Sn2ClF6", "space_group": "R-3c", "property": "relaxed structure and ground state", "method": {"name": "LDA", "program": "dft", "in_general": "The crystal is relaxed with density functional theory in a plane-wave PAW code, using LDA, the local density approximation, with spin. DFT starts from a learned potential's guess (PET-MAD or PET-OMat) where that lies near the starting structure, and from the starting structure too where the guess goes far. A few collinear magnetic orders are tried wherever a moment survives, and the relaxation keeps the starting symmetry unless such an order lowers it. All this is at 0 K, for perfectly ordered crystals, without zero-point energy, spin–orbit coupling, a Hubbard U or long-range dispersion forces.", "caveats": ["Its PAW files were made for PBE, and in tests two programs' LDA formation energies typically differed by 0.01 eV per atom, and by 0.02 in oxides."]}, "values": {"volume_Å3_per_atom": 15.44, "density_g_per_cm3": 4.09, "formation_energy_eV_per_atom": -2.533, "band_gap_eV": 2.91, "least_direct_gap_eV": 3.18, "magnetic_order": "none"}, "structure": {"cell": {"a": 5.551, "c": 41.652}, "sites": [["Na", "6b", 0, 0, 0], ["Na", "12c", 0, 0, 0.1834], ["Sn", "12c", 0, 0, 0.1058], ["Cl", "6a", 0, 0, 0.25], ["F", "36f", 0.0388, 0.4146, 0.3061]], "relaxed_in": "LDA", "starting_structure": "a calculated one from the Materials Cloud three-dimensional crystals database, as copied in the data set Massive Atomic Diversity", "before_relaxation": {"space_group": "R-3c", "cell": {"a": 5.726, "c": 43.025}, "sites": [["Na", "6b", 0, 0, 0], ["Na", "12c", 0, 0, 0.1845], ["Sn", "12c", 0, 0, 0.1072], ["Cl", "6a", 0, 0, 0.25], ["F", "36f", 0.0418, 0.4178, 0.3062]]}}, "notes_on_the_results": {"notes": ["Relaxed Na₃Sn₂ClF₆: space group R-3c, 24 atoms in the primitive cell, 15.44 Å³ per atom, 4.09 g/cm³", "Neighbours: Na1 has 6 F at 2.20 Å [NaF₆ octahedron, angles 84 to 96°]. Na2 has 6 F (3 at 2.24 and 3 at 2.39 Å) and 1 Cl at 2.77 Å. Sn has 3 F at 2.07 Å [SnF₃ trigonal pyramid]. Cl has 2 Na at 2.77 Å (180° apart). F has 1 Sn at 2.07 Å and 3 Na (1 at 2.20, 1 at 2.24 and 1 at 2.39 Å). The shortest Na–Sn distance is 3.23 Å, Na–Na 3.28 Å and Sn–Sn 3.71 Å.", "Formation energy: −2.533 eV per atom, from bcc Na (space group Im-3m), white Sn (space group I4_1/amd; LDA puts this form 18 meV per atom lower than grey Sn), Cl₂ molecules and F₂ molecules.", "Magnetism: no moments survive from a start with parallel spins.", "Band gap (LDA): 2.91 eV, indirect, from the zone-boundary point k = (0, 0.5, 1) to a point near k = (0.32, 0.34, 1). The least direct gap is 3.18 eV, at a point near k = (0.27, 0.36, 1). Here k is in the reciprocal axes of the conventional cell."]}, "run_times": {"this_calculation": ["The learned potential PET-MAD, first guess at the structure, which DFT may not use (24 atoms): 10 s on 4 vCPUs (Intel Xeon).", "LDA single point, 2 runs (24 atoms): 9 s (121 k-points) and 12 s (32 k-points, spin-polarised) on 4 vCPUs (AMD EPYC).", "LDA relaxation (24 atoms, 32 k-points, 6 steps): 13 s on 4 vCPUs (AMD EPYC).", "LDA single point with band energies, 2 runs (24 atoms, 32 k-points): 6 s (bands at 41 k-points) and 8 s (bands at 64 k-points) on 16 vCPUs (AMD EPYC).", "LDA single point with band energies (24 atoms, 32 k-points, bands at 38 k-points): 13 s on 4 vCPUs (AMD EPYC).", "Together these used 7.5 vCPU-minutes."]}}